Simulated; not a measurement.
{"formula": "Na3CmI6", "space_group": "C2", "property": "relaxed structure and formation energy", "method": {"name": "r²SCAN+rVV10", "program": "dft", "known_error": "On compounds of Pa to Cm in our tests, with or without rVV10, it missed over 50 measured formation enthalpies by 0.07 to 0.08 eV per atom and 147 volumes by 2.2% on average."}, "notes": ["DFT took every step of the relaxation. No distortion of lower symmetry was looked for, except any that an order of spins or orbitals brings, so the crystal may be unstable against one.", "The values with spin–orbit coupling rest on a further run, with no atom moved and the spins started along c. All the others leave it out. With Pa to Cm we haven't tested the coupling's effect on the formation energy against measurement, and it can differ much between functionals and between programs.", "The hull is built from a list of measured and predicted phases of these elements, in the same method. Most of those were relaxed by a learned potential and then loosely by DFT, which in a few left the potential's cell as it was.", "In our tests the cohesive energies of Th to Cm missed by up to 1 eV per atom.", "The density takes Cm's mass number as 247.", "A label such as Na1 counts that element's sites, in the structure's order.", "Nearly all the compounds of Cm from which the hull is built are copies of like elements' compounds, so a missing competing phase is likelier than usual.", "Curium has no stable isotope, so this crystal is radioactive.", "The gap of a halide in r²SCAN+rVV10 is typically 25 to 35% too narrow, by our tests.", "With spin–orbit coupling a gap in r²SCAN+rVV10 is usually too narrow, so it needn't be nearer the real one than the gap without.", "r²SCAN+rVV10 can choose the wrong magnetic order, or give one to a crystal that really has none."], "caution": "Some of these results are doubtful; see the notes after them.", "values": {"formation_energy_eV_per_atom": -1.486, "energy_above_hull_meV_per_atom": 11, "cohesive_energy_eV_per_atom": 3.11, "band_gap_eV": 2.76, "gap_is_direct": false, "least_direct_gap_eV": 2.98, "density_g_per_cm3": 4.71, "volume_Å3_per_atom": 37.96, "magnetic_order": "ferromagnetic", "kind_of_order_is_decided_in_this_method": false, "net_moment_μB_per_formula_unit": 7.0, "formation_energy_with_spin_orbit_eV_per_atom": -1.464, "band_gap_with_spin_orbit_eV": 2.26, "dimensions_of_bonding": 3, "is_polar": true, "nearest_neighbours_Å": {"Cm–I": 3.09, "Na–I": 3.15}, "neighbours": {"Na1, Na2 and Na3": "6 I at 3.15 to 3.20 Å [NaI₆ octahedron]", "Cm": "6 I (4 at 3.09 and 2 at 3.10 Å) [CmI₆ octahedron]", "I1, I2 and I3": "1 Cm at 3.09 to 3.10 Å and 3 Na at 3.15 to 3.20 Å"}, "lowest_mixture_of_other_formulas": [{"formula": "NaI", "space_group": "Fm-3m", "share_of_atoms": 0.6, "formation_energy_eV_per_atom": -1.472, "structure_is_from": "the Materials Project"}, {"formula": "CmI3", "space_group": "Cmcm", "share_of_atoms": 0.4, "formation_energy_eV_per_atom": -1.534, "structure_is_by_analogy": true}], "energy_above_that_mixture_meV_per_atom": 11}, "structure": {"cell": {"a": 7.785, "b": 13.439, "c": 7.72, "beta": 109.96}, "sites": [["Na", "2a", 0, 0, 0], ["Na", "2a", 0, 0.3351, 0], ["Na", "2b", 0, 0.8367, 0.5], ["Cm", "2a", 0, 0.6669, 0], ["I", "4c", 0.2456, 0.8289, 0.2492], ["I", "4c", 0.2417, 0.6678, 0.7549], ["I", "4c", 0.2461, 0.5056, 0.2483]], "relaxed_in": "r²SCAN+rVV10", "before_relaxation": {"source": "a guess, made by putting other elements into another crystal's structure, with its cell estimated from like compounds, by learned potentials and a fit to DFT's volumes", "space_group": "C2", "cell": {"a": 7.931, "b": 13.623, "c": 7.896, "beta": 109.84}, "sites": [["Na", "2a", 0, 0, 0], ["Na", "2a", 0, 0.3371, 0], ["Na", "2b", 0, 0.835, 0.5], ["Cm", "2a", 0, 0.6662, 0], ["I", "4c", 0.2336, 0.8263, 0.2426], ["I", "4c", 0.2394, 0.6714, 0.766], ["I", "4c", 0.2436, 0.5064, 0.2364]]}}, "notes_on_the_results": {"notes": ["Another state ties with parallel spins, which are shown by convention.", "Through their 6 I, Na1 and Na2 each share edges with 5 Na and 3 Cm, and corners with 2 Na (Na–I–Na 176 to 177°). Through its 6 I, Na3 shares edges with 4 Na and 2 Cm, and corners with 4 Na (Na–I–Na 176 to 177°) and 2 Cm. Through its 6 I, Cm shares edges with 8 Na, and corners with 2 Na.", "The formation energy is relative to bcc Na, antiferromagnetic distorted double hcp Cm and solid I₂.", "Another structure of this formula, one built by analogy in space group R-3, lies 19 meV per atom above the crystal.", "The relaxed crystal is itself among the listed phases, one built by analogy with a form of Na₃GdI₆.", "The magnetic order is undecided, since the lowest states are too close to rank with confidence. The spins lie 7.7 Å or more apart and hardly couple, so they would be paramagnetic at all but the lowest temperatures.", "The gap depends on the order: in r²SCAN+rVV10 and on the same k-points, another state, with opposed spins and no net moment, has a gap that is 0.10 eV wider.", "The band gap runs from the top of the valence bands at Γ in the majority spin to the bottom of the conduction bands at the zone-boundary point k = (0.5, 0.5, −0.5) in the other. The least direct gap within one spin lies at the zone-boundary point k = (0, 1, 0). Here k is in the reciprocal axes of the conventional cell."]}, "run_times": {"relaxation_and_ground_state": ["r²SCAN+rVV10 single point, 6 runs (10 atoms, spin-polarised): from 61 s (3×3×3 k-mesh, light settings) to 2.1 min (3×3×3 k-mesh) on 4 vCPUs (Intel Xeon), summing to 7.8 min.", "r²SCAN+rVV10 single point, 5 runs (20 atoms, spin-polarised, light settings): from 15 s to 30 s (both of those: 12 k-points) on 16 vCPUs, summing to 1.9 min.", "r²SCAN+rVV10 relaxation, 4 runs (spin-polarised): from 86 s (10 atoms, 150 k-points, 2 steps) to 3.7 min (20 atoms, 75 k-points, 2 steps) on 16 vCPUs, summing to 10 min.", "r²SCAN+rVV10 single point with band energies, 3 runs (10 atoms, spin-polarised): from 56 s (150 k-points, bands at 59 k-points) to 4.0 min (150 k-points, bands at 81 k-points) on 16 vCPUs, summing to 6.0 min.", "r²SCAN+rVV10+SOC single point with band energies, 2 runs (10 atoms, 3×3×3 k-mesh): 3.4 min (bands at 14 k-points) and 15 min (with a search for the band edges over many further k-points) on 16 vCPUs (Intel Xeon).", "Together these used 10 vCPU-hours."]}}